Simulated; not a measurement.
{"formula": "Cs2ZrF6", "space_group": "P-3m1", "property": "orbital make-up of the electronic states", "method": {"name": "r²SCAN, with Löwdin's projections of the states", "program": "our DFT code", "known_error": "In our tests on 61 crystals, our DFT code and VASP agreed within 0.05 eV on a centre and 1 point on a share nine times in ten, but another choice of orbitals often changes a share by 10 to 60% of itself, and typically moves a centre by 0.1 eV, or by 0.3 for an early metal's d and 0.7 for a metal's p."}, "notes": ["Our DFT code projects the states on free atoms' orbitals, made orthogonal by Löwdin's method, and our own script averages over energy, so counts and shares are approximate.", "A shell's centre is the mean energy of the middle 80% of its filled states, over all its element's atoms, and its marks are the means around their 10% and 90% points. Its count includes its share of the bonds, so a formally empty shell has one too.", "What a shell has below the lowest energy that is counted, as in the 2s bands of N, O and F, is left out, so its count can be short.", "Energies are from the valence-band top, and states are counted down to −12 eV, or −17 for Cs 5p. A shell may have gaps between its marks, so its centre is a mean and needn't be a level. Weight in a distant band can pull a mark far out, and the centre too.", "The shares of the highest filled and the lowest empty state are means over any states that are degenerate with them. Those within 0.3 eV can differ, since a flatter band nearby can outweigh that state.", "The rest of the states lies in shells that aren't named, such as most elements' outer s, or in no orbital, as between the atoms. Most metals' empty p shells aren't projected on, so their neighbours' counts and shares take in part of that weight.", "The empty d shell of Cs isn't projected on, so the other atoms' shares take in part of that weight.", "These states are calculated without spin–orbit coupling, which would split Cs 5p.", "The remaining notes are on the crystal's structure and ground state.", "The gap of a halide in r²SCAN is typically 25 to 35% too narrow, by our tests."], "caution": "The crystal's structure or ground state is in some doubt; see the notes after the results.", "values": {"filled_shells": {"Cs 5p": {"electrons_per_atom": 5.9, "centre_eV": -3.81, "lower_mark_eV": -4.1, "upper_mark_eV": -2.4}, "Zr 4d": {"electrons_per_atom": 1.5, "centre_eV": -1.79, "lower_mark_eV": -2.8, "upper_mark_eV": -1.3}, "F 2p": {"electrons_per_atom": 5.6, "centre_eV": -0.78, "lower_mark_eV": -2.1, "upper_mark_eV": -0.1}}, "shares_within_0.3_eV_of_the_valence_band_top_percent": {"F 2p": 98, "the rest": 2}, "shares_within_0.3_eV_of_the_conduction_band_bottom_percent": {"Zr 4d": 80, "F 2p": 15, "the rest": 5}, "shares_of_the_highest_filled_state_percent": {"F 2p": 99, "the rest": 1}, "shares_of_the_lowest_empty_state_percent": {"Zr 4d": 74, "F 2p": 15, "the rest": 11}}, "structure": {"cell": {"a": 6.4, "c": 4.977}, "sites": [["Cs", "2d", "1/3", "2/3", 0.3023], ["Zr", "1a", 0, 0, 0], ["F", "6i", 0.1521, 0.8479, 0.7771]], "relaxed_in": "r²SCAN", "starting_structure": "a measured one from the Crystallography Open Database"}, "ground_state": {"method": "r²SCAN", "program": "our DFT code", "energy_above_hull_meV_per_atom": 0, "magnetic_order": "none"}, "notes_on_the_results": {"notes": ["The highest energy at which Cs 5p holds most of the states is −3.47 eV, and the next band begins 1.25 eV above that.", "The remaining notes are on the crystal's structure and ground state.", "Learned potentials relaxed some other structures of this formula and put them higher, and DFT didn't calculate them, so one may still be lower."]}, "run_times": {"this_property": ["Our DFT code, r²SCAN single point with density of states (9 atoms, 5×5×5 k-mesh, 1,100-point k-mesh for the density of states): 10 s on 16 vCPUs (AMD EPYC)."]}}